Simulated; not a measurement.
{"formula": "Ca2NF", "space_group": "Fd-3m", "property": "point defect", "of": {"defect": "interstitial F"}, "method": {"name": "HSE06 supercell at one k-point, with the atoms held where r²SCAN left them after a search in PBEsol, and corrected for its size", "program": "VASP 6.6.1, with our DFT code for the band gap and the permittivities, and pydefect 0.10.1 for the correction", "known_error": "This sort of defect wasn't checked systematically, but donors' levels deeper than 0.1 eV were 0.3 eV from measured ones on average, and anion vacancies' 0.5 eV; it binds localised holes less deeply than our study in r²SCAN, by up to 2 eV in the widest gaps."}, "notes": ["The remaining notes are on the crystal's structure and ground state.", "The gap in r²SCAN is typically 20 to 30% too narrow, by our tests."], "caution": "Some of these results are doubtful; see the notes after them.", "structure": {"origin_choice": 2, "cell": {"a": 9.93}, "sites": [["Ca", "32e", 0.2396, 0.2396, 0.2396], ["N", "16c", 0, 0, 0], ["F", "16d", 0.5, 0.5, 0.5]], "relaxed_in": "r²SCAN", "starting_structure": "a calculated one from the Open Quantum Materials Database"}, "values": {"host_band_gap_eV": 3.0, "stable_charges": null, "transition_levels": [{"charges": "+2/-1", "above_valence_band_eV": null, "below_conduction_band_eV": null}]}, "ground_state": {"method": "r²SCAN", "program": "our DFT code", "energy_above_hull_meV_per_atom": 0, "magnetic_order": "none"}, "notes_on_the_results": {"notes": ["Charges from +3 to −1 were calculated, in a supercell of 64 atoms whose images lie 9.9 Å apart. There, at one mean-value k-point, away from Γ, VASP relaxed 17 defect structures with PBEsol, and then, with r²SCAN, the best at each charge that the defect held. A relaxation stops, often at its first step in the second functional, once it is predicted to gain under 4 meV more in the first or 8 meV in the second, and that gain is counted. One that runs out of steps may have up to 50 meV left. The size correction (after Kumagai and Oba) uses a static permittivity of 17.0.", "VASP then ran HSE06 on four of the defect's structures and on the perfect cell, with the atoms held. Those are the states that were stable in r²SCAN or might become so, and the hybrid hasn't tested any other charge. The valence-band top is the perfect cell's highest level, moved by r²SCAN's step from its k-point to the true top, and the gap of 3.0 eV is HSE06's by our DFT code.", "The study in r²SCAN has these doubts. The closed shell at a charge of +1 came out unstable beside a stable open one, from whose structure it wasn't started. So a lower form or spin of it may have been missed, and its energy and levels aren't settled. By this method a hole also traps itself in the perfect crystal, by 0.51 eV, so no more than the rest of its depth binds it to the defect. The hybrid ran only on its structures, so a level beside a charge of +1 isn't settled here either.", "As the Fermi level rises through the gap, the defect's charge seems to go from +2 to −1. (+2/−1) isn't settled: at a charge of 0, the study in r²SCAN, with self-interaction taken out, traps its hole, and the hybrid binds it less than that study does, and by under 0.6 eV if at all, on a structure from that study. The charge of +2 may not be stable at all, since the state at a charge of 0 may lie lower.", "Counting from the valence-band top, the study from r²SCAN's energies, in the same gap, has (+2/0) unsettled at 0.25 eV; (0/−1) at 0.75 eV. That study's energy at a charge of 0 isn't plain r²SCAN's, whose self-interaction tends to spread a carrier. The trapped hole's energy is taken from its orbital, as calculated in the same structure without that carrier. Not all of that study's levels are settled.", "At a charge of −1, it has 4 Ca at 2.33 Å and 4 F at 2.74 to 2.77 Å. At a charge of +2, with one unpaired electron and 78% of the atoms' spin on two N, it has 6 Ca at 2.43 to 2.62 Å, and one N atom has moved 3.0 Å away from it.", "With self-interaction taken out, the study in r²SCAN traps a hole 0.75 eV from the valence-band top, at a charge of 0. Methods can differ by half an eV or more on such a carrier, even on one structure.", "These further numbers aren't settled. A state at a charge of 0 isn't counted, since a carrier is bound less than in r²SCAN with its self-interaction taken out. If it is counted, then by HSE06's own states, at +2, +1, 0 and −1, the metastable (0/−1) lies 0.43 eV above the valence-band top, and (+2/−1) lies 0.46 eV above the valence-band top.", "Each charge's spin was chosen at a k-point that splits degenerate levels, and in PBEsol unless another came close there, so a higher one may be the true one. Only its likeliest places were calculated, so a lower one may have been missed. At a charge of +2 it has pushed one N so far that it may have taken that atom's site, and left that atom as the interstitial. The two may then cost less apart. Only the nearest neighbours are listed, so longer bonds may be left out.", "HSE06 often makes so wide a gap too narrow, by a few tenths of an eV or, in the widest, by over 2 eV, so levels may lie further from one edge or both than is given, and one just inside the true gap may be missed.", "Another form of this crystal is 4 meV per atom lower, so this one may be unstable to a distortion that this supercell can't hold."]}, "run_times": {"this_property": ["Our DFT code, r²SCAN single point (16 atoms, 4×4×4 k-mesh): 9 s on 4 vCPUs (AMD EPYC).", "Our DFT code, HSE06 single point (16 atoms, 4×4×4 k-mesh): 20 s on 16 vCPUs (AMD EPYC).", "Our DFT code, r²SCAN single point with band energies (16 atoms, 4×4×4 k-mesh, bands at 4 k-points): 9 s on 4 vCPUs (AMD EPYC).", "Our DFT code, r²SCAN DFPT Γ-point phonons, permittivity and Born charges with their ground state (16 atoms, 4×4×4 k-mesh, further k-points of its own for the field's response): 19 s on 16 vCPUs (AMD EPYC).", "pydefect, finite-size charge corrections, 28 runs: 2 to 4 s each on 4 vCPUs, summing to 65 s.", "Its runs, timed or not, include those on the perfect crystal, and the semilocal search for the defect's structures."]}}